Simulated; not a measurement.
{"formula": "K3NdPm2Te6", "space_group": "C2/m", "property": "relaxed structure and formation energy", "method": {"name": "r²SCAN+rVV10", "program": "our DFT code"}, "notes": ["A learned potential took the relaxation's first steps, and DFT finished it. No distortion of lower symmetry was looked for, except any that an order of spins or orbitals brings, so the crystal may be unstable against one.", "The values with spin–orbit coupling rest on a further run, with no atom moved. All the others leave it out. In our tests on six compounds, our DFT code and VASP differed by 0.01 eV per atom on average in the coupling's effect on the formation energy.", "The hull is built from a list of measured and predicted phases of these elements, in the same method. Most of those were relaxed by a learned potential and then loosely by DFT, which in a few left the potential's cell as it was.", "The density takes Pm's mass number as 145.", "A label such as K1 counts that element's sites, in the structure's order.", "The formation energy is relative to bcc K, double hcp Nd, double hcp Pm and trigonal Te.", "Our list of phases has no other structure of this formula, so none was compared.", "Nd and Pm are calculated as trivalent, with their 4f electrons held in the core, so those moments and levels are left out. Their PAW files are pslibrary's, regenerated with an added f projector that was set by agreement with VASP.", "Holding 4f in the core leaves false steps in formation energy from one lanthanide to the next. The energy above the hull mostly cancels these steps. A frozen 4f shell overstates the lanthanides' contraction. In our r²SCAN tests against measured cells, insulators' volumes were typically 2% too large with Pr or Nd and 1 to 2% too small with Dy to Tm, against 0.5% too large with Y, La or Lu.", "Promethium has no stable isotope, so this crystal is radioactive.", "The gap in r²SCAN+rVV10 is typically 20 to 30% too narrow, by our tests.", "With spin–orbit coupling a gap in r²SCAN+rVV10 is usually too narrow, so it needn't be nearer the real one than the gap without.", "Its values with spin–orbit coupling are our DFT code's without it, plus the changes that VASP finds in r²SCAN, since our DFT code can't add it with our PAW files that hold 4f electrons in the core."], "structure": {"cell": {"a": 7.905, "b": 13.693, "c": 8.528, "beta": 108}, "sites": [["K", "2a", 0, 0, 0], ["K", "4g", 0, 0.3338, 0], ["Nd", "2d", 0, 0.5, 0.5], ["Pm", "4h", 0, 0.1667, 0.5], ["Te", "4i", 0.2375, 0, 0.7174], ["Te", "8j", 0.24, 0.3326, 0.7176]], "relaxed_in": "r²SCAN+rVV10", "before_relaxation": {"source": "a calculated one from the Alexandria database", "space_group": "C2/m", "cell": {"a": 7.97, "b": 13.804, "c": 8.677, "beta": 107.84}, "sites": [["K", "2a", 0, 0, 0], ["K", "4g", 0, 0.3336, 0], ["Nd", "2d", 0, 0.5, 0.5], ["Pm", "4h", 0, 0.1667, 0.5], ["Te", "4i", 0.2364, 0, 0.7138], ["Te", "8j", 0.2387, 0.3325, 0.7138]]}}, "values": {"formation_energy_eV_per_atom": -1.674, "energy_above_hull_meV_per_atom": 0, "band_gap_eV": 1.5, "gap_is_direct": false, "least_direct_gap_eV": 2.05, "density_g_per_cm3": 4.98, "volume_Å3_per_atom": 36.58, "magnetic_order_without_4f_moments": "none", "formation_energy_with_spin_orbit_eV_per_atom": -1.661, "band_gap_with_spin_orbit_eV": 1.21, "least_direct_gap_with_spin_orbit_eV": 1.93, "dimensions_of_bonding": 3, "is_polar": false, "nearest_neighbours_Å": {"Pm–Te": 3.17, "Nd–Te": 3.18, "K–Te": 3.48}, "neighbours": {"K1": "6 Te (2 at 3.48 and 4 at 3.50 Å) [KTe₆ octahedron, angles 81 to 99°]", "K2": "6 Te (4 at 3.49 and 2 at 3.50 Å) [KTe₆ octahedron, angles 81 to 99°]", "Nd": "6 Te at 3.18 Å [NdTe₆ octahedron]", "Pm": "6 Te at 3.17 Å [PmTe₆ octahedron]", "Te1": "2 Pm at 3.17 Å, 1 Nd at 3.18 Å and 3 K (1 at 3.48 and 2 at 3.49 Å)", "Te2": "2 Pm at 3.17 Å, 1 Nd at 3.18 Å and 3 K (1 at 3.49 and 2 at 3.50 Å)"}, "lowest_mixture_of_other_formulas": [{"formula": "KPmTe2", "space_group": "R-3m", "share_of_atoms": 0.667, "formation_energy_eV_per_atom": -1.674, "structure_is_by_analogy": true}, {"formula": "KNdTe2", "space_group": "R-3m", "share_of_atoms": 0.333, "formation_energy_eV_per_atom": -1.675, "structure_is_from": "the Materials Project"}], "energy_above_that_mixture_meV_per_atom": 0}, "notes_on_the_results": {"notes": ["Through its 6 Te, Nd shares edges with 6 Pm. Through its 6 Te, Pm shares edges with 3 Nd and 3 Pm. That count leaves out K.", "No moments survive from a start with parallel spins.", "The band gap is indirect, from Γ to the zone-boundary point k = (0.5, 0.5, −0.5). The least direct gap lies at a point near k = (0, 0.84, 0). Here k is in the reciprocal axes of the conventional cell.", "In VASP's r²SCAN, the gap with spin–orbit coupling is 1.25 eV, against 1.54 eV without it. Its band edges weren't searched for again with spin–orbit coupling, so its gap with that may be too wide."], "on_the_method": {"known_error": "On compounds with a large volume per atom in our tests, it missed measured formation enthalpies by 0.06 eV per atom and volumes by 1.7% on average. Its competing phases and elements may have used any of our builds. Put on one zero, their energies agreed within 0.13 meV per atom in nine of ten, but about one magnetic run in fifty ended in another state."}}, "run_times": {"relaxation_and_ground_state": ["The learned potential PET-OMat, first guess at the structure, which DFT may not use (12 atoms): 9 s on 4 vCPUs (Intel Xeon).", "Our DFT code, r²SCAN+rVV10 single point (12 atoms, 3×3×3 k-mesh, spin-polarised): 44 s on 4 vCPUs (Intel Xeon).", "Our DFT code, r²SCAN+rVV10 relaxation, 2 runs (12 atoms): 12 s (3×3×3 k-mesh, 6 steps) and 19 s (100 k-points, 2 steps) on 16 vCPUs (Intel Xeon).", "Our DFT code, r²SCAN+rVV10 single point with band energies, 3 runs (12 atoms, 3×3×3 k-mesh): from 12 s (bands at 81 k-points) to 23 s (bands at 52 k-points) on 16 vCPUs (Intel Xeon), summing to 50 s."]}}